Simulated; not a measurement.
{"subject": "Diffusion of one Ir adatom at a B step (with a triangular microfacet), with Ru in every second site of its edge, of Ir(111)", "series": ["Ir adatoms at a B step (with a triangular microfacet) of Ir(111), with a solute in its edge, in which the solute changes"], "substrate": "The cell has Ir₉₄Ru₂ and one adatom, in 10.83 × 12.70 Å at 90°, and is 24.9 Å high. It was cut from the fcc crystal (a = 3.830 Å in PBEsol), with close-packed rows along x, and its lowest 48 atoms are held. The slab is the vicinal (3 3 2) face, whose straight steps have no kinks and lie only five or six rows apart. The added element's arrangement is a chosen model, and wasn't compared with others, such as mixed, clustered or misfitted ones. The clean slab was relaxed in each semilocal method, also from one random shake, which found nothing lower by over 0.02 eV. No other reconstruction was tried, whatever the real face does.", "method": {"PBEsol": "Plane-wave PAW in the DFT code, with a cutoff of 420 eV (the middle of a smooth one), 3 × 3 k-points centred on Γ, Gaussian smearing of 0.15 eV extrapolated to zero, and a dipole correction. Spin is collinear, with a free moment. Each site and saddle is converged to 0.03 eV/Å on DFT's own forces, and each saddle's DFT curvature along its path is negative or nearly zero, unless a doubt says otherwise. Forces had an SCF tolerance of 1e-6 eV an atom, which is looser than the default. Each energy had the default, and the program's search for lower electronic states. In a magnetic slab that search keeps the order of the slab's moments.", "r²SCAN+rVV10": "Converged in the same way at its own lattice constant (+0.1%), with a cutoff of 570 eV. PBEsol's points didn't give its barriers, so it had a search of its own, from those paths.", "RPBE": "Converged in the same way at its own lattice constant (+1.5%), with a cutoff of 420 eV. Its points began at PBEsol's, and it had no search of its own for other sites or paths.", "search": "The learned potential PET-MAD-S v1.6.0, corrected to this case's 55 PBEsol points, proposed the structures. From 21 unlike places it found 10 sites and traced 13 paths between sites, and 6 exchanges with one surface atom, of which DFT followed the lowest if it came within about 0.6 eV of the hops. Every energy here is DFT's, but which sites a saddle joins, and the stability of each point in other directions, rest on that corrected potential.", "left_out": "The energies have no zero-point or thermal part, and no spin–orbit coupling. The cell is neutral, and the surface has no defects but those named."}, "known_errors": ["Against 5 measured barriers along steps, r²SCAN+rVV10's median error is 35% (0.27 eV), and against 10 measured Ehrlich–Schwoebel barriers it is 0.15 eV (120% of their mean size), with 0.68 eV the worst. PBEsol's are 39% and 136%, and RPBE's 30% and 98%. Always guessing the median measured value would err by 18% and 0.05 eV (44%), so both miss our marks. It was noticed afterwards that one measured descent probably counts from a trap at the step's brink. Counted so, r²SCAN+rVV10's median error falls to 0.10 eV (85%), which still misses. Real steps have kinks, at which descent can be easier. On flat faces, mostly of metals, r²SCAN+rVV10's barriers have a median error of 26% against 87 measurements, which misses our mark of 20%.", "Against 26 measured adsorption energies of metal atoms, nearly all on metals, r²SCAN+rVV10's median error is 26% (0.53 eV; always guessing the measured median gives 15%), and it binds too strongly in 21. That misses our mark of 10%.", "A harder search from other starts, begun on another potential, was made for 7 random cases of this sort (1 slower one had not ended, and may do worse). It changed none of 27 barriers by over 0.03 eV, and 1 more had a value in only one of the searches. Rearranged structures are only met by chance, and it met one over 0.1 eV below the usual search's lowest in none of those cases.", "In 4 random cases at steps, one more layer with a finer k-mesh and more vacuum changed barriers by a mean of 0.02 eV (4% of their mean size) and at most 0.05 eV, and adsorption energies by a mean of 0.01 eV (1% or less of their mean size) and at most 0.01 eV. It changed one case's Ehrlich–Schwoebel barriers by more, from +0.09 to -0.06 eV by a hop, and from -0.07 to -0.16 by exchange. Wider terraces weren't tried. "], "meanings": "An adsorption energy is from the clean slab and the free atom, and is negative where the atom binds. The terrace's hop runs along the step, between the first and second rows behind the edge's own. A barrier for descending counts from the lowest site at the brink, or from the terrace's if the brink has none. An Ehrlich–Schwoebel barrier is the descent's saddle less that of the terrace's hop. In an exchange the adatom takes the place of an atom of the edge, and pushes it out to the step's foot. Exchange on the terrace and along the foot isn't covered, though on some (100) faces it is the terrace's easier move.", "doubts": ["Some of these results are doubtful; see the notes after them."], "energies_eV": {"barrier for hopping on the terrace": {"PBEsol": 0.432, "r²SCAN+rVV10": 0.38, "RPBE": 0.408}, "barrier for hopping along the step's foot": {"PBEsol": 0.953, "r²SCAN+rVV10": 0.969, "RPBE": 0.827}, "barrier for descending by a hop": {"PBEsol": 0.379, "r²SCAN+rVV10": 0.341, "RPBE": 0.35}, "Ehrlich–Schwoebel barrier, by a hop": {"PBEsol": -0.336, "r²SCAN+rVV10": -0.227, "RPBE": -0.339}, "barrier for descending by exchange": {"PBEsol": 0.543, "r²SCAN+rVV10": 0.445, "RPBE": 0.596}, "Ehrlich–Schwoebel barrier, by exchange": {"PBEsol": -0.171, "r²SCAN+rVV10": -0.123, "RPBE": -0.094}, "energy at the step's foot, from the terrace": {"PBEsol": -1.222, "r²SCAN+rVV10": -1.125, "RPBE": -0.895}, "adsorption energy at the step's foot": {"PBEsol": -7.445, "r²SCAN+rVV10": -6.618, "RPBE": -5.727}}, "agreement_between_methods": ["The barrier for hopping along the step's foot spans 0.142 eV among these 3 methods, or 15% of their mean size.", "The adsorption energy at the step's foot spans 1.718 eV among these 3 methods, or 26% of their mean size.", "Of descent by a hop and descent by exchange, descent by a hop is lower in PBEsol, r²SCAN+rVV10 and RPBE.", "They agree on the sign of each energy that more than one of them gives."], "rates_per_second": {"about": "At 25, 100, 250 and 400 °C, for crossing one copy of that saddle from the site that its barrier counts from, by transition-state theory with no tunnelling or recrossing. Every method takes PBEsol's prefactors, which treat the adatom alone, on a held slab, as a quantum harmonic oscillator. The prefactors haven't been checked against measurements, and an error of 0.1 eV in a barrier changes a rate 49-fold at 25 °C and 5.6-fold at 400 °C.", "hopping on the terrace": {"prefactor": "2.4e12, 2.4e12, 2.4e12, 2.4e12 (from vibrations of 2.7, 2.9 and 4.9 THz at the site, and 3.1 and 5.1 THz across the saddle)", "PBEsol": "1.2e5, 3.6e6, 1.7e8, 1.4e9", "r²SCAN+rVV10": "9.2e5, 1.8e7, 5.3e8, 3.5e9", "RPBE": "3.1e5, 7.5e6, 2.9e8, 2.1e9", "fastest_over_slowest": "7.6, 5, 3.2, 2.5"}, "hopping along the step's foot": {"prefactor": "1.1e12, 1.1e12, 1.1e12, 1.1e12 (from vibrations of 1.5, 2.7 and 4.9 THz at the site, and 4.1 and 4.4 THz across the saddle)", "PBEsol": "8.4e-5, 1.4e-1, 7.1e2, 7.9e4", "r²SCAN+rVV10": "4.5e-5, 8.8e-2, 5.0e2, 6.0e4", "RPBE": "1.1e-2, 7.3e0, 1.2e4, 6.9e5", "fastest_over_slowest": "2.5e2, 83, 23, 12"}, "descending by a hop": {"prefactor": "1.6e12, 1.6e12, 1.6e12, 1.6e12 (from vibrations of 1.8, 3.0 and 5.3 THz at the site, and 3.4 and 5.2 THz across the saddle)", "PBEsol": "6.4e5, 1.2e7, 3.6e8, 2.4e9", "r²SCAN+rVV10": "2.8e6, 4.0e7, 8.4e8, 4.5e9", "RPBE": "2.0e6, 3.0e7, 6.9e8, 3.9e9", "fastest_over_slowest": "4.4, 3.3, 2.3, 1.9"}, "descending by exchange": {"prefactor": "2.4e12, 2.4e12, 2.4e12, 2.4e12 (assumed to be that for hopping on the terrace, so these rates may be tenfold off or more)", "PBEsol": "1.6e3, 1.1e5, 1.4e7, 2.1e8", "r²SCAN+rVV10": "7.3e4, 2.4e6, 1.3e8, 1.1e9", "RPBE": "2.1e2, 2.2e4, 4.4e6, 8.4e7", "fastest_over_slowest": "3.6e2, 1.1e2, 28, 14"}}, "sites_and_saddles_in_PBEsol": {"terrace site": {"nearest_neighbours_A": "2 Ir at 2.43, 1 Ir at 2.45", "distance_beyond_the_edge's_row_A": -2.95, "height_over_the_edge's_row_A": 1.89, "most_displaced_atom_of_the_slab": "Ir, by 0.16 Å", "adatom's_Bader_charge_e": -0.08, "adatom's_Hirshfeld_moment_muB": 0.0, "change_in_the_work_function_eV": -0.35, "atoms_around_the_adatom_A": "Ir 0.00 0.00 0.00; Ir 1.47 1.09 -1.60; Ir -1.47 1.09 -1.60; Ir 0.00 -1.39 -2.01; Ir 0.00 3.27 -1.33; Ir 2.74 -1.26 -2.09; Ir -2.74 -1.26 -2.09"}, "saddle on the terrace": {"energy_over_the_terrace_site_eV": 0.432, "nearest_neighbours_A": "1 Ir at 2.38, 1 Ir at 2.39", "distance_beyond_the_edge's_row_A": -3.35, "height_over_the_edge's_row_A": 1.95, "most_displaced_atom_of_the_slab": "Ir, by 0.16 Å", "adatom's_Bader_charge_e": -0.07, "adatom's_Hirshfeld_moment_muB": 0.0, "change_in_the_work_function_eV": -0.34, "adatom's_rough_share_of_the_motion_along_the_path": 0.93, "atoms_around_the_adatom_A": "Ir 0.00 0.00 0.00; Ir -0.74 1.57 -1.62; Ir 0.76 -0.95 -2.06; Ir 1.99 1.42 -1.64; Ir -2.03 -0.85 -2.03; Ru 0.68 3.70 -1.32; Ir -3.43 1.44 -1.69; Ir 3.41 -0.87 -2.08; Ir -0.70 -3.18 -2.49; Ir -0.69 0.29 -4.08"}, "site at the brink": {"energy_over_the_terrace_site_eV": -0.282, "nearest_neighbours_A": "1 Ru at 2.36, 1 Ir at 2.41, 1 Ir at 2.61", "distance_beyond_the_edge's_row_A": -0.33, "height_over_the_edge's_row_A": 1.91, "most_displaced_atom_of_the_slab": "Ru, by 0.14 Å", "adatom's_Bader_charge_e": -0.17, "adatom's_Hirshfeld_moment_muB": 0.0, "change_in_the_work_function_eV": -0.32, "atoms_around_the_adatom_A": "Ir 0.00 0.00 0.00; Ru -1.43 0.63 -1.76; Ir 1.51 0.65 -1.76; Ir 0.04 -1.55 -2.10; Ir -2.70 -1.57 -2.18; Ir 2.79 -1.57 -2.18; Ir 0.04 1.97 -3.67"}, "saddle of the descent by a hop": {"energy_over_the_terrace_site_eV": 0.096, "nearest_neighbours_A": "1 Ru at 2.29, 1 Ir at 2.35", "distance_beyond_the_edge's_row_A": 1.37, "height_over_the_edge's_row_A": 1.25, "most_displaced_atom_of_the_slab": "Ru, by 0.15 Å", "adatom's_Bader_charge_e": -0.17, "adatom's_Hirshfeld_moment_muB": 0.0, "change_in_the_work_function_eV": -0.13, "adatom's_rough_share_of_the_motion_along_the_path": 0.97, "atoms_around_the_adatom_A": "Ir 0.00 0.00 0.00; Ru 1.44 -1.07 -1.43; Ir -1.54 -1.08 -1.42; Ir -0.05 0.18 -3.32; Ir -0.05 -3.33 -1.82; Ir 1.30 2.50 -3.01; Ir -1.41 2.50 -3.02"}, "saddle of the descent by exchange": {"energy_over_the_terrace_site_eV": 0.261, "nearest_neighbours_A": "1 Ru at 2.34, 2 Ir at 2.45", "distance_beyond_the_edge's_row_A": -0.87, "height_over_the_edge's_row_A": 1.42, "most_displaced_atom_of_the_slab": "Ru, by 0.91 Å, with its neighbours 1 Ir at 2.34, 2 Ir at 2.48, 1 Ir at 2.72, 1 Ir at 2.73 Å", "adatom's_Bader_charge_e": -0.14, "adatom's_Hirshfeld_moment_muB": 0.0, "change_in_the_work_function_eV": -0.11, "adatom's_rough_share_of_the_motion_along_the_path": 0.2, "atoms_around_the_adatom_A": "Ir 0.00 0.00 0.00; Ru 0.00 2.01 -1.19; Ir -1.46 -1.19 -1.57; Ir 1.47 -1.19 -1.57; Ir -2.58 1.14 -1.22; Ir 2.58 1.14 -1.22; Ir 0.00 0.09 -3.51; Ir 0.00 -3.41 -1.99"}, "site at the step's foot": {"energy_over_the_terrace_site_eV": -1.222, "nearest_neighbours_A": "1 Ir at 2.51, 1 Ru at 2.57, 1 Ir at 2.58, 2 Ir at 2.66", "distance_beyond_the_edge's_row_A": 2.29, "height_over_the_edge's_row_A": -0.02, "most_displaced_atom_of_the_slab": "Ir, by 0.12 Å", "adatom's_Bader_charge_e": -0.13, "adatom's_Hirshfeld_moment_muB": 0.0, "change_in_the_work_function_eV": -0.03, "atoms_around_the_adatom_A": "Ir 0.00 0.00 0.00; Ir 0.01 -0.98 -2.31; Ru 1.36 -2.15 -0.38; Ir -1.35 -2.17 -0.36; Ir 1.37 1.35 -1.84; Ir -1.36 1.34 -1.86; Ir -2.74 -0.95 -2.24; Ir 2.74 -0.95 -2.24; Ir 0.00 3.66 -1.51"}, "saddle along the step's foot": {"energy_over_the_terrace_site_eV": -0.269, "nearest_neighbours_A": "1 Ru at 2.35, 1 Ir at 2.44, 2 Ir at 2.71", "distance_beyond_the_edge's_row_A": 2.24, "height_over_the_edge's_row_A": -0.03, "most_displaced_atom_of_the_slab": "Ru, by 0.12 Å", "adatom's_Bader_charge_e": -0.08, "adatom's_Hirshfeld_moment_muB": 0.0, "change_in_the_work_function_eV": -0.07, "adatom's_rough_share_of_the_motion_along_the_path": 0.96, "atoms_around_the_adatom_A": "Ir 0.00 0.00 0.00; Ru 0.00 -2.32 -0.33; Ir 0.00 1.50 -1.92; Ir -1.36 -0.89 -2.17; Ir 1.36 -0.89 -2.17; Ir -2.72 -2.22 -0.33; Ir 2.72 -2.22 -0.33; Ir -2.72 1.42 -1.91; Ir 2.72 1.42 -1.91"}}, "clean_surface": {"work_function_eV": {"PBEsol": 5.3, "r²SCAN+rVV10": 5.29, "RPBE": 5.04}, "largest_Hirshfeld_moment_of_an_atom_muB": {"PBEsol": 0.0, "r²SCAN+rVV10": 1.0, "RPBE": 0.0}}, "free_atom": {"moment_muB": {"PBEsol": 3.0, "r²SCAN+rVV10": 3.0, "RPBE": 3.0}}, "notes_on_the_results": {"doubts": ["The clean slab is magnetic in r²SCAN+rVV10 (up to 1.00 μB on an atom), but not in PBEsol and RPBE. That magnetism may be an error of the functional, which its values then carry."]}, "run_times": ["r²SCAN+rVV10 relaxation of a bulk metal in the DFT code (1 atoms): 12 s on 8 vCPUs (AMD EPYC).", "r²SCAN+rVV10 relaxation of a clean slab (96 atoms): 168 s on one H100.", "PBEsol relaxation of a bulk metal in the DFT code (1 atoms): 8 s on 8 vCPUs (AMD EPYC).", "PBEsol relaxation of a clean slab, 2 runs (96 atoms): 17 to 29 s each on one H100.", "search for sites and paths on the learned potential PET-MAD-S v1.6.0 (97 atoms): 639 s on 8 vCPUs (AMD EPYC).", "PBEsol single points that steer the search in the DFT code, 10 runs (97 atoms): 12 to 27 s each on one H100.", "search for sites and paths on the learned potential PET-MAD-S v1.6.0, corrected to the DFT points so far, 7 runs (97 atoms): 517 to 795 s each on 8 vCPUs (AMD EPYC, Intel Xeon).", "PBEsol points that settle a minimum, and its search for lower states, in the DFT code, 4 runs (97 atoms): 52 to 88 s each on one H100.", "PBEsol points that settle a saddle, and its search for lower states, in the DFT code, 8 runs (97 atoms): 59 to 110 s each on one H100.", "PBEsol single point of a clean slab, with the search for lower states, in the DFT code (96 atoms): 25 s on one H100.", "PBEsol states of a free atom in the DFT code (1 atoms): 30 s on 8 vCPUs (AMD EPYC).", "PBEsol single points for the adatom's vibrations in the DFT code, 6 runs (97 atoms): 24 to 48 s each on one H100.", "r²SCAN+rVV10 single point of a clean slab, with the search for lower states, in the DFT code (96 atoms): 98 s on one H100.", "r²SCAN+rVV10 states of a free atom in the DFT code (1 atoms): 242 s on 8 vCPUs (AMD EPYC).", "r²SCAN+rVV10 points that settle a saddle, and its search for lower states, in the DFT code, 7 runs (97 atoms): 140 to 252 s each on one H100.", "r²SCAN+rVV10 points that settle a minimum, and its search for lower states, in the DFT code, 4 runs (97 atoms): 145 to 169 s each on one H100.", "r²SCAN+rVV10 single points that steer the search in the DFT code, 5 runs (97 atoms): 56 to 73 s each on one H100.", "search for sites and paths on the learned potential PET-MAD-S v1.6.0, corrected to the DFT points so far (97 atoms): 866 s on 16 vCPUs (AMD EPYC).", "RPBE relaxation of a bulk metal in the DFT code (1 atoms): 9 s on 8 vCPUs (AMD EPYC).", "RPBE relaxation of a clean slab, 2 runs (96 atoms): 20 to 33 s each on one H100.", "RPBE single point of a clean slab, with the search for lower states, in the DFT code (96 atoms): 33 s on one H100.", "RPBE states of a free atom in the DFT code (1 atoms): 49 s on 8 vCPUs (AMD EPYC).", "RPBE points that settle a saddle, and its search for lower states, in the DFT code, 7 runs (97 atoms): 48 to 86 s each on one H100.", "RPBE points that settle a minimum, and its search for lower states, in the DFT code, 4 runs (97 atoms): 43 to 63 s each on one H100."]}